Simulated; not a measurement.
{"formula": "BaYSn2", "space_group": "P4/mmm", "property": "electric field gradients and quadrupole couplings", "method": {"name": "r²SCAN", "program": "dft", "known_error": "In our tests on 74 crystals, 83 quadrupole couplings of various elements lay typically 10% from the measured ones, and within 25% four times in five, though small ones can be far off."}, "notes": ["The gradients are for atoms at rest. Vzz is the tensor's principal value of largest size. A coupling is the size of eQVzz/h, for the isotope's tabulated quadrupole moment Q (Stone, IAEA, INDC(NDS)-0833, 2021).", "Spin–orbit coupling is left out, which can move the gradients at and beside Sn. In our tests it moved some heavy elements' by next to nothing, and Bi's in Bi₂Se₃ by over half."], "caution": "Some of these results are doubtful; see the notes after them.", "structure": {"cell": {"a": 4.124, "c": 7.547}, "sites": [["Ba", "1a", 0, 0, 0], ["Y", "1b", 0, 0, 0.5], ["Sn", "2h", 0.5, 0.5, 0.305]], "relaxed_in": "r²SCAN", "starting_structure": "a calculated one from the Alexandria database"}, "values": {"sites": {"Ba": {"Vzz_1e21_V_per_m2": -3.03, "asymmetry": 0.0, "Vzz_axis": "along c (towards a neighbouring Y)", "isotope": "137Ba", "quadrupole_coupling_size_MHz": 17.3, "highest_NQR_line_MHz": 8.65}, "Y": {"Vzz_1e21_V_per_m2": 7.03, "asymmetry": 0.0}, "Sn": {"Vzz_1e21_V_per_m2": 9.1, "asymmetry": 0.0}}}, "ground_state": {"method": "r²SCAN", "program": "dft", "energy_above_hull_meV_per_atom": 108, "magnetic_order": "none"}, "notes_on_the_results": {"notes": ["At Y and Sn, a coarser mesh of k-points may change the gradient by up to a quarter, or by 0.04 × 10²¹ V/m² where it is small."]}, "run_times": {"this_property": ["r²SCAN single point with electric field gradients (4 atoms, 7,938 k-points): 24 s on 16 vCPUs (Intel Xeon).", "r²SCAN single point with electric field gradients (4 atoms, 3,072 k-points): 18 s on 4 vCPUs (AMD EPYC).", "Together these used 7.6 vCPU-minutes."]}}